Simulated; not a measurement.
{"formula": "NiRhPdAl", "space_group": "F-43m", "property": "plasma frequency and Fermi velocity", "method": {"name": "r²SCAN", "program": "The DFT code and BoltzTraP2 26.3.1", "known_error": "In our tests on 28 metals, its plasma frequencies missed the measured ones by 13% in the median and were mostly too high, most of all in the magnets Fe and FeSn, at 1.7 and 2.6 times the measured."}, "notes": ["BoltzTraP2 interpolated the bands from 625 irreducible k-points. The sums over the Fermi surface are at 300 K, without spin–orbit coupling, averaged over magnetic domains. The plasma frequency is Drude's, unscreened. All electrons are taken to have one mean free path λ, which isn't calculated. Correlations that make electrons heavier are left out.", "These are the figures of the magnetic order that is given, and can change much with that order.", "The remaining notes are on the crystal's structure and ground state.", "r²SCAN can give a metal moments that are too large, or that the real one lacks, and can choose the wrong order."], "caution": "The crystal's structure or ground state is in some doubt; see the notes after the results.", "structure": {"cell": {"a": 5.943}, "sites": [["Ni", "4a", 0, 0, 0], ["Rh", "4c", 0.25, 0.25, 0.25], ["Pd", "4d", 0.75, 0.75, 0.75], ["Al", "4b", 0.5, 0.5, 0.5]], "relaxed_in": "r²SCAN", "starting_structure": "a calculated one from the Alexandria database"}, "values": {"plasma_frequency_eV": 1.41, "rms_fermi_velocity_1e5_m_per_s": 1.36, "resistivity_times_mean_free_path_1e-16_ohm_m2": 42.0}, "ground_state": {"method": "r²SCAN", "program": "dft", "energy_above_hull_meV_per_atom": 82, "magnetic_order": "antiferromagnetic", "kind_of_order_is_decided_in_this_method": false}, "notes_on_the_results": {"notes": ["On their own k-mesh, these sums have 0.55 states per eV and atom at the Fermi level.", "The remaining notes are on the crystal's structure and ground state.", "The magnetic order is undecided, since the lowest states are too close to rank with confidence.", "A non-collinear magnetic order, of which none was calculated, is likely to be lower.", "In its magnetic order, a distortion strains the crystal by up to 1.1%, which is averaged out in the structure that is given."]}, "run_times": {"this_property": ["r²SCAN single point with band energies, 8 runs (16 atoms, 1,024 k-points, spin-polarised): from 48 s (bands at 46 k-points) to 2.3 min (bands at 320 k-points) on 16 vCPUs (AMD EPYC), summing to 13 min.", "BoltzTraP2, band interpolation and Boltzmann transport, 4 runs (16 atoms, 18 bands): from 7 s (46 irreducible k-points) to 12 s (625 irreducible k-points) on 4 vCPUs (Intel Xeon), summing to 37 s.", "Together these used 3.5 vCPU-hours."]}}